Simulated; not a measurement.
{"formula": "Cu3Au", "space_group": "Pm-3m", "property": "dilute substitutional solute", "of": {"solute": "Pd"}, "method": {"name": "r²SCAN supercell, relaxed in a fixed cell and corrected for its strain", "program": "dft", "known_error": "In pure non-magnetic metals, plain r²SCAN missed 22 measured heats of solution by 0.13 eV on average and up to 0.5, 32 changes of volume by 0.6 Å³ and up to 3.8, with transition metals' the worst, and 18 bindings with a vacancy by 0.07 eV and up to 0.2, and all three heats at saturation were 0.3 to 0.7 eV too high; no compound was checked."}, "notes": ["One atom of Pd took the place of one of Au or Cu in a supercell of 64 atoms that repeats every 10.6 Å, and the atoms were relaxed in the fixed cell. Each of two unlike sites was calculated.", "The values leave out spin–orbit coupling."], "structure": {"cell": {"a": 3.734}, "sites": [["Cu", "3c", 0, 0.5, 0.5], ["Au", "1a", 0, 0, 0]], "relaxed_in": "r²SCAN", "starting_structure": "a measured one from the Crystallography Open Database"}, "values": {"replaces": "Au", "heat_of_solution_from_its_element_eV": -0.48, "chemical_potential_of_the_replaced_atom_for_that_heat_from_its_element_eV": -0.17, "heat_of_solution_at_saturation_eV": 0.0, "change_of_volume_Å3_per_solute_atom": -2.9}, "ground_state": {"method": "r²SCAN", "program": "dft", "energy_above_hull_meV_per_atom": 0, "magnetic_order": "none"}, "notes_on_the_results": {"notes": ["Its heat of solution on Au is −0.48 eV, counted from fcc Pd (space group Fm-3m, ferromagnetic in r²SCAN, unlike the real metal; the moments lower that metal by about 10 meV per Pd atom), so dissolving it gives off heat. That is for the growth of the host that favours the solute most, with a chemical potential, counted from the element at 0 K, of −0.17 eV for Au, in equilibrium with elemental Cu. The heat would be −0.31 eV on Cu, in the growth that favours each. So those differences needn't be site preferences. The Pd prefers the site of Au to that of Cu by 0.20 eV where the host is grown poorest in Au, and the site of Au to that of Cu by 0.09 eV where it is poorest in Cu. At saturation the heat on Au is 0.00 eV, with chemical potentials, counted from the elements at 0 K, of −0.48 eV for Pd and −0.17 eV for Au, in equilibrium with solid PdCu₁₂Au₃ from Alexandria. That heat depends on how stable solid PdCu₁₂Au₃ really is, for which only a predicted structure was used. With little or no cost even then, it may dissolve far beyond the dilute limit, or form a compound that isn't listed.", "With the Pd on Au, relaxing moves the nearest atoms: 12 Cu by 0.02 Å inwards. The Pd stays on the site, and as nearest neighbours has 12 Cu at 2.62 Å. By the cell's stress and the host's bulk modulus, each atom of Pd would shrink the crystal by 2.9 Å³, or 22% of a mean atom's volume. The Pd has next to no moment.", "On Cu the Pd would change the volume by +3.8 Å³, and has 8 Cu at 2.66 Å and 4 Au at 2.70 Å.", "No site between the atoms was calculated. Each cell was relaxed again after the Pd had been pushed 0.3 Å off its place, so that no symmetry could hold it. That gained no more than 0.02 eV. A lower form may still have been missed. Zero-point motion and the entropy of vibrations are left out."]}, "run_times": {"this_property": ["Choice of a supercell: 2 s on 16 vCPUs (Intel Xeon).", "r²SCAN single point, 3 runs (4 atoms, 3,456 k-points): 9 s each on 4 vCPUs (AMD EPYC), summing to 27 s.", "r²SCAN single point, 4 runs (64 atoms): from 33 s (3×3×3 k-mesh, spin-polarised) to 2.3 min (6×6×6 k-mesh) on 16 vCPUs (AMD EPYC), summing to 4.8 min.", "r²SCAN relaxation in a fixed cell, 6 runs (64 atoms, 3×3×3 k-mesh): from 17 s (3 steps) to 2.4 min (4 steps) on 16 vCPUs (AMD EPYC), summing to 6.5 min.", "Together these used 3.0 vCPU-hours.", "Its runs, timed or not, include those on the perfect crystal, but not any shared ones behind its elements' energies and its competing phases."]}}